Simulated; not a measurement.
{"formula": "AgZnF3", "space_group": "R-3", "property": "elastic stiffness", "method": {"name": "r²SCAN, from the stresses under strains of about 1% with the atoms relaxed, at 0 K", "program": "dft", "known_error": "In our tests of r²SCAN on semiconductors and insulators without moments, the bulk modulus was typically 6% from the measured one (167 crystals), and the shear modulus 4%, mostly too high (57)."}, "notes": ["The constants are the independent ones, in Voigt's notation, with x along a and y in the plane of a and b.", "The first three moduli are a polycrystal's, as Hill's means of Reuss's and Voigt's bounds, and they give the sound speeds and the Debye temperature. The hydrostatic bulk modulus is a single crystal's, in the limit of zero pressure. The minimum conductivity is Cahill's estimate of what vibrations alone would carry in the same solid fully disordered, at high temperature, and isn't the crystal's.", "An elastically stable crystal can still have unstable vibrations.", "The remaining notes are on the crystal's structure and ground state.", "r²SCAN puts Cu's and Ag's filled d levels too high, so such a compound's gap is typically 1 to 2 eV too narrow, and can close."], "values": {"bulk_modulus_GPa": 80.9, "shear_modulus_GPa": 10.7, "young_modulus_GPa": 30.7, "poisson_ratio": 0.44, "elastically_stable": true, "elastic_constants_GPa": {"C11": 103, "C12": 73.1, "C13": 70.1, "C33": 96.1, "C44": 7.6, "C14": -0.4, "C15": 4.0}, "density_g_per_cm3": 5.56, "hydrostatic_bulk_modulus_GPa": 80.8, "bulk_modulus_bounds_GPa": [80.8, 81.0], "shear_modulus_bounds_GPa": [9.4, 12.0], "universal_anisotropy_index": 1.4, "bulk_over_shear_modulus": 7.57, "young_moduli_along_x_y_z_GPa": [38.2, 38.2, 40.3], "linear_compressibilities_along_x_y_z_per_TPa": [3.66, 3.66, 5.07], "longitudinal_sound_speed_km_per_s": 4.14, "transverse_sound_speed_km_per_s": 1.39, "mean_sound_speed_km_per_s": 1.58, "debye_temperature_K": 196, "minimum_lattice_thermal_conductivity_W_per_m_K": 0.67}, "structure": {"cell": {"a": 5.384, "c": 16.433}, "sites": [["Ag", "6c", 0, 0, 0.1438], ["Zn", "6c", 0, 0, 0.3402], ["F", "18f", 0.01, 0.3873, 0.9305]], "relaxed_in": "r²SCAN", "starting_structure": "a calculated one from the Alexandria database"}, "ground_state": {"method": "r²SCAN", "program": "dft", "energy_above_hull_meV_per_atom": 27, "magnetic_order": "none"}, "notes_on_the_results": {"notes": ["The remaining notes are on the crystal's structure and ground state.", "The crystal lies 27 meV per atom above another structure of this formula, one built by analogy in space group R-3c."]}, "run_times": {"this_property": ["r²SCAN relaxation in a fixed cell for the elastic constants, 5 runs (10 atoms, 196 k-points): from 6 s (2 steps) to 17 s (4 steps) on 16 vCPUs (AMD EPYC), summing to 66 s."]}}